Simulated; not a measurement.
{"formula": "Ca4BiAsN", "space_group": "I4mm", "property": "orbital make-up of the electronic states", "method": {"name": "r²SCAN+rVV10, with Löwdin's projections of the states", "program": "our DFT code", "known_error": "In our tests on 61 crystals, our DFT code and VASP agreed within 0.05 eV on a centre and 1 point on a share nine times in ten, but another choice of orbitals often changes a share by 10 to 60% of itself, and typically moves a centre by 0.1 eV, or by 0.3 for an early metal's d and 0.7 for a metal's p."}, "notes": ["Our DFT code projects the states on free atoms' orbitals, made orthogonal by Löwdin's method, and our own script averages over energy, so counts and shares are approximate.", "A shell's centre is the mean energy of the middle 80% of its filled states, over all its element's atoms, and its marks are the means around their 10% and 90% points. Its count includes its share of the bonds, so a formally empty shell has one too.", "What a shell has below the lowest energy that is counted, as in the 2s bands of N, O and F, is left out, so its count can be short.", "Energies are from the Fermi level, and states are counted down to −12 eV, or −17 for Bi 6s and As 4s. A shell may have gaps between its marks, so its centre is a mean and needn't be a level. Weight in a distant band can pull a mark far out, and the centre too.", "Densities of states are of both spins, and are converged to about 5%, except beside narrow peaks and in dips. Those at the Fermi level are averaged over about 0.1 eV, so beside a steep edge they take in its tail.", "The rest of the states lies in shells that aren't named, such as most elements' outer s, or in no orbital, as between the atoms. Most metals' empty p shells aren't projected on, so their neighbours' counts and shares take in part of that weight.", "The empty d shell of Ca is projected on for the shares, and not for the counts.", "The d shell of Ca is wide enough to take in part of the neighbours' states, so its weight at the Fermi level can be too high.", "These states are calculated without spin–orbit coupling, which would split Bi 6p."], "values": {"filled_shells": {"Bi 6s": {"electrons_per_atom": 1.8, "centre_eV": -9.79, "lower_mark_eV": -10.0, "upper_mark_eV": -9.4}, "Bi 6p": {"electrons_per_atom": 4.7, "centre_eV": -1.06, "lower_mark_eV": -2.3, "upper_mark_eV": -0.2}, "As 4s": {"electrons_per_atom": 1.8, "centre_eV": -9.15, "lower_mark_eV": -9.3, "upper_mark_eV": -9.0}, "As 4p": {"electrons_per_atom": 4.8, "centre_eV": -0.98, "lower_mark_eV": -2.2, "upper_mark_eV": -0.3}, "N 2p": {"electrons_per_atom": 4.8, "centre_eV": -1.22, "lower_mark_eV": -2.3, "upper_mark_eV": -0.5}}, "states_at_the_fermi_level_per_eV_per_atom": 0.41, "mean_states_per_eV_per_atom_in_ranges_from_the_fermi_level": {"−1.5 to 0 eV": 1.1, "−0.3 to 0 eV": 0.64, "0 to 0.3 eV": 0.29, "0 to 1.5 eV": 0.095}, "shares_at_the_fermi_level_percent": {"Bi 6p": 35, "As 4p": 23, "Ca 3d": 20, "N 2p": 20, "the rest": 3}, "states_at_the_fermi_level_per_eV_per_atom_of_its_element": {"Ca 3d": 0.14, "Bi 6s": 0.004, "Bi 6p": 0.99, "As 4s": 0.004, "As 4p": 0.64, "N 2p": 0.55}}, "structure": {"cell": {"a": 4.706, "c": 15.676}, "sites": [["Ca", "2a", 0, 0, 0], ["Ca", "2a", 0, 0, 0.323], ["Ca", "4b", 0, 0.5, 0.1523], ["Bi", "2a", 0, 0, 0.7999], ["As", "2a", 0, 0, 0.5209], ["N", "2a", 0, 0, 0.1577]], "relaxed_in": "r²SCAN+rVV10", "starting_structure": "a calculated one from the Open Quantum Materials Database"}, "ground_state": {"method": "r²SCAN+rVV10", "program": "our DFT code", "energy_above_hull_meV_per_atom": 96, "magnetic_order": "none"}, "notes_on_the_results": {"notes": ["Within 1.5 eV of the Fermi level the density of states, per eV and atom and averaged over about 0.1 eV, is highest (2.26) at −0.80 eV. It stays above half of that from −0.97 to −0.53 eV. Within 1.5 eV of the Fermi level it is lowest (0.000) at +1.40 eV."]}, "run_times": {"this_property": ["Our DFT code, r²SCAN+rVV10 single point with density of states, 2 runs (7 atoms, 8×8×8 k-mesh, 15×15×15 k-mesh for the density of states): 24 to 40 s each on 16 vCPUs.", "Of these, the runs added for the analysis of the shells (methods run: r²SCAN+rVV10) used 6.4 vCPU-minutes.", "Of these, the runs added for the analysis of the Fermi level (methods run: r²SCAN+rVV10) used 11 vCPU-minutes.", "A calculation may also rest on runs that weren't added for it."]}}